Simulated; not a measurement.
{"formula": "AgH2F3", "space_group": "C2/c", "property": "elastic stiffness", "method": {"name": "r²SCAN, from the stresses under small strains with the atoms relaxed, at 0 K", "program": "dft", "known_error": "In our tests of r²SCAN on semiconductors and insulators without moments, the bulk modulus was typically 6% from the measured one (167 crystals), and the shear modulus 4%, mostly too high (57)."}, "notes": ["The remaining notes are on the crystal's structure and ground state.", "r²SCAN puts Cu's and Ag's filled d levels too high, so such a compound's gap is typically 1 to 2 eV too narrow, and can close."], "caution": "Some of these results are doubtful; see the notes after them.", "values": {"bulk_modulus_GPa": null, "shear_modulus_GPa": null, "young_modulus_GPa": null, "poisson_ratio": null, "elastically_stable": null, "elastic_constants_GPa": null, "density_g_per_cm3": 4.53}, "structure": {"cell": {"a": 8.124, "b": 5.991, "c": 5.574, "beta": 115.6}, "sites": [["Ag", "4e", 0, 0.1251, 0.25], ["H", "8f", 0.1335, 0.423, 0.8011], ["F", "4e", 0, 0.7198, 0.25], ["F", "8f", 0.2202, 0.4473, 0.3233]], "relaxed_in": "r²SCAN", "starting_structure": "a calculated one from the Alexandria database"}, "ground_state": {"method": "r²SCAN", "program": "dft", "energy_above_hull_meV_per_atom": 15, "magnetic_order": "none"}, "notes_on_the_results": {"notes": ["A strain of about 1% moves atoms by up to 0.32 Å, too far for the stresses to be taken as linear in it, so there are no reliable elastic constants. The crystal is very soft along that motion, or unstable. Atoms of the site F1, counting that element's sites in the structure's order, move furthest, one of them roughly along [10−1], under the strain ε₁ = −0.2%, ε₃ = +0.2%, ε₄ = −0.2%, ε₅ = −1.4%, ε₆ = +1.5% (x along a and y in the plane of a and b).", "A linear fit to the stresses all the same gives, in GPa, C₁₁ = 73.7, C₁₂ = 44.5, C₁₃ = 28.1, C₂₂ = 64.6, C₂₃ = 22.3, C₃₃ = 36.0, C₄₄ = 1.5, C₅₅ = 2.9, C₆₆ = −6.7, C₁₅ = 8.2, C₂₅ = 7.5, C₃₅ = 8.3, C₄₆ = −8.7 (atoms relaxed under strains of about 1%, x along a and y in the plane of a and b). By those the crystal would be mechanically unstable, but such a fit can't show that it is. These numbers may be far off, and don't count as results.", "The remaining notes are on the crystal's structure and ground state.", "The crystal's relaxation moved far from the starting structure."]}, "run_times": {"this_property": ["r²SCAN relaxation in a fixed cell for the elastic constants, 5 runs (12 atoms, 144 k-points): from 10 s (5 steps) to 24 s (9 steps) on 4 vCPUs (AMD EPYC), summing to 67 s.", "r²SCAN relaxation in a fixed cell for the elastic constants, 3 runs (12 atoms, 144 k-points): from 14 s to 41 s (both of those: 9 steps) on 16 vCPUs, summing to 69 s.", "Together these used 23 vCPU-minutes."]}}